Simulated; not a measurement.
{"formula": "LuAl3(BO3)4", "space_group": "R32", "property": "electric field gradients and quadrupole couplings", "method": {"name": "r²SCAN", "program": "dft", "known_error": "In our tests on 74 crystals, 83 quadrupole couplings of various elements lay typically 10% from the measured ones, and within 25% four times in five, though small ones can be far off."}, "notes": ["The gradients are for atoms at rest. Vzz is the tensor's principal value of largest size. A coupling is the size of eQVzz/h, for the isotope's tabulated quadrupole moment Q (Stone, IAEA, INDC(NDS)-0833, 2021). A site's number counts its element's sites in the structure's order.", "Spin–orbit coupling is left out, which can move the gradients at and beside Lu. In our tests it moved some heavy elements' by next to nothing, and Bi's in Bi₂Se₃ by over half.", "The remaining notes are on the crystal's structure and ground state.", "The gap in r²SCAN is typically 20 to 30% too narrow, by our tests."], "caution": "Some of these results are doubtful; see the notes after them.", "values": {"sites": {"Lu": {"Vzz_1e21_V_per_m2": -10.7, "asymmetry": 0.0, "isotope": "175Lu", "quadrupole_coupling_size_MHz": 904, "highest_NQR_line_MHz": 194}, "Al": {"Vzz_1e21_V_per_m2": -0.36, "asymmetry": 0.11, "Vzz_axis": "at 46° to its shortest bond (to O)", "isotope": "27Al", "quadrupole_coupling_size_MHz": 1.28, "highest_NQR_line_MHz": 0.383}, "B1": {"Vzz_1e21_V_per_m2": 3.0, "asymmetry": 0.0, "isotope": "11B", "quadrupole_coupling_size_MHz": 2.94, "highest_NQR_line_MHz": 1.47}, "B2": {"Vzz_1e21_V_per_m2": 2.86, "asymmetry": 0.05, "isotope": "11B", "quadrupole_coupling_size_MHz": 2.81, "highest_NQR_line_MHz": 1.4}, "O1": {"Vzz_1e21_V_per_m2": -8.2, "asymmetry": 0.65, "isotope": "17O", "quadrupole_coupling_size_MHz": 5.08, "highest_NQR_line_MHz": 1.42}, "O2": {"Vzz_1e21_V_per_m2": -6.33, "asymmetry": 0.83, "isotope": "17O", "quadrupole_coupling_size_MHz": 3.92, "highest_NQR_line_MHz": 1.07}, "O3": {"Vzz_1e21_V_per_m2": -6.5, "asymmetry": 0.83, "isotope": "17O", "quadrupole_coupling_size_MHz": 4.03, "highest_NQR_line_MHz": 1.1}}}, "structure": {"cell": {"a": 9.263, "c": 7.187}, "sites": [["Lu", "3a", 0, 0, 0], ["Al", "9d", 0.4445, 0, 0], ["B", "3b", 0, 0, 0.5], ["B", "9e", 0.556, 0, 0.5], ["O", "9e", 0.1488, 0, 0.5], ["O", "9e", 0.4079, 0, 0.5], ["O", "18f", 0.0326, 0.8173, 0.186]], "relaxed_in": "r²SCAN", "starting_structure": "a guess, made by putting other elements into another crystal's structure, and relaxing or resizing it with learned potentials"}, "ground_state": {"method": "r²SCAN", "program": "dft", "energy_above_hull_meV_per_atom": 0, "magnetic_order": "none"}, "notes_on_the_results": {"notes": ["Among the atoms of Al, Vzz lies along 3 different directions.", "By Löwdin's projections, Al's p orbital along the axis of Vzz holds 0.42 electrons, and the two across it 0.39 each on average. These counts move charge from anions to cations, so they compare only between sites with like neighbours, and to about 0.03 electron. In our tests an imbalance of under 0.2 electron followed the gradient poorly.", "Where the asymmetry is near 1, Vzz's sign and axis say little."]}, "run_times": {"this_property": ["r²SCAN single point with electric field gradients (20 atoms, 208 k-points): 26 s on 4 vCPUs (Intel Xeon).", "r²SCAN single point (20 atoms, 208 k-points): 32 s on 4 vCPUs (Intel Xeon).", "Together these used 3.9 vCPU-minutes."]}}